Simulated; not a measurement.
{"formula": "CoInCrS3", "space_group": "P2_1/m", "property": "Bader charges", "method": {"name": "r²SCAN, with Bader's analysis of the density", "program": "our DFT code", "known_error": "In our tests on over 100 crystals, our DFT code's and VASP's mean charges of an element differed by 0.01 e in the median, and by about 0.3 e at most, in perchlorates, where our DFT code's match a calculation with all the electrons."}, "notes": ["A Bader charge is not an oxidation state: in a salt it's usually smaller, and in an alloy it also counts how the atoms share the space.", "Our own script averages the atoms' charges, and gives any maximum of the density on a bond between two like atoms of a non-metal or metalloid to those atoms.", "Electrons between the atoms, as in an electride, count as an atom's unless the density has a maximum there.", "The remaining notes are on the crystal's structure and ground state.", "Without a U, r²SCAN can turn an insulating sulfide or selenide with moments into a metal, as r²SCAN did GaV₄S₈ in our tests, though most such metals had no gap in HSE06 either.", "r²SCAN can give a metal moments that are too large, or that the real one lacks, and can choose the wrong order.", "r²SCAN puts the magnetic metals Cr, Fe and Co too low in energy beside many of their compounds, so this crystal's energy above the hull may be too high."], "structure": {"cell": {"a": 7.64, "b": 3.528, "c": 9.478, "beta": 111.65}, "sites": [["Co", "2e", 0.0284, 0.25, 0.1025], ["In", "2e", 0.4868, 0.25, 0.7761], ["Cr", "2e", 0.9687, 0.25, 0.6564], ["S", "2e", 0.1673, 0.25, 0.9261], ["S", "2e", 0.2443, 0.25, 0.3342], ["S", "2e", 0.8369, 0.25, 0.3851]], "relaxed_in": "r²SCAN", "starting_structure": "a calculated one from the Alexandria database"}, "values": {"mean_charges_e": {"Co": 0.7, "In": 0.74, "Cr": 1.37, "S": -0.94}, "mean_basin_volumes_Å3": {"Co": 11.1, "In": 27.0, "Cr": 9.6, "S": 23.7}}, "ground_state": {"method": "r²SCAN", "program": "our DFT code", "energy_above_hull_meV_per_atom": 153, "magnetic_order": "antiferromagnetic"}, "run_times": {"this_property": ["Our DFT code, r²SCAN single point with Bader charges (24 atoms, 192 k-points, spin-polarised): 2.1 min on 16 vCPUs (AMD EPYC)."]}}